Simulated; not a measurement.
{"formula": "CaRh2Si2", "space_group": "I4/mmm", "property": "vacancy", "of": {"defect": "Rh vacancy", "charge": 0}, "method": {"name": "r²SCAN supercell, relaxed in a fixed cell", "program": "dft", "known_error": "In 25 pure metals the vacancy's energy was 0.3 eV from the measured one on average and up to 1.1 eV off; no alloy or metallic compound was checked, and of magnetic compounds only two oxides, whose O vacancies were 0.3 and 0.9 eV too high."}, "notes": ["It is in a supercell of 60 atoms that repeats every 10.0 Å.", "In the compound the chemical potential of Rh is at most its element's, and wherever it is lower, the vacancy costs less by as much."], "values": {"formation_energy_with_its_atom_put_in_its_element_eV": 3.14, "the_same_with_no_atom_moved_eV": 3.32, "element_as": "fcc Rh (space group Fm-3m)", "change_of_net_moment_muB": 0.0}, "structure": {"cell": {"a": 4.072, "c": 10.013}, "sites": [["Ca", "2a", 0, 0, 0], ["Rh", "4d", 0, 0.5, 0.25], ["Si", "4e", 0, 0, 0.3726]], "relaxed_in": "r²SCAN", "starting_structure": "a calculated one from the Materials Project"}, "ground_state": {"method": "r²SCAN", "program": "dft", "energy_above_hull_meV_per_atom": 0, "magnetic_order": "none"}, "notes_on_the_results": {"notes": ["Relaxing moves the nearest atoms: 4 Si by 0.13 Å inwards.", "A learned potential (PET-OMat) gave DFT its first guess, and found no other low minimum by pushing the atoms around this vacancy."]}, "run_times": {"this_property": ["The learned potential PET-OMat, relaxations of a supercell with a vacancy (59 atoms, 1 defect position): 27 s on 16 vCPUs (AMD EPYC).", "r²SCAN relaxation in a fixed cell, 2 runs (16 k-points, 4 steps): 26 s (60 atoms) and 32 s (59 atoms) on 16 vCPUs (AMD EPYC).", "r²SCAN single point, 4 runs (59 atoms): from 20 s (16 k-points) to 91 s (144 k-points) on 16 vCPUs (AMD EPYC), summing to 3.0 min.", "r²SCAN single point, 2 runs (5 atoms): 5 s (192 k-points) and 11 s (1,728 k-points) on 4 vCPUs (AMD EPYC).", "Together these used 73 vCPU-minutes.", "Its runs, timed or not, include those on the perfect crystal, but not any shared ones behind its element's energy."]}}